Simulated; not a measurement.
{"formula": "Li4HoTm3S8", "space_group": "R-3m", "property": "effective masses", "method": {"name": "r²SCAN without spin–orbit coupling or phonons, as the bare bands' conductivity masses, averaged over each edge's carriers at 300 K", "program": "Our DFT code and BoltzTraP2 26.3.1", "known_error": "We have no test with 4f electrons in the core, and in our tests against HSE06 with spin–orbit coupling, r²SCAN's mean masses were 8% off for the electrons of 12 semiconductors and 13% off for the holes of nine, which were mostly too light."}, "notes": ["A carrier's mass is the harmonic mean over directions.", "The distance to the next band is the least at one k-point, among the states within 0.1 eV of the edge.", "Real 4f levels, which are left out, can lie within the gap, and then take the place of a band edge.", "The calculated cell is nearly 4 copies of a smaller one. That folds the bands, so the next band can be the same one, brought from another wavevector.", "The remaining notes are on the crystal's structure and ground state.", "Ho and Tm are calculated as trivalent, with their 4f electrons held in the core, so those moments and levels are left out. Their PAW files are pslibrary's, regenerated with an added f projector that was set by agreement with VASP.", "Tm's empty 4f level may really lie below the conduction band, and narrow the gap.", "The gap in r²SCAN is usually too narrow, unless a real 4f level lies inside it."], "structure": {"cell": {"a": 7.71, "c": 18.456}, "sites": [["Li", "3a", 0, 0, 0], ["Li", "9e", 0.5, 0, 0], ["Ho", "3b", 0, 0, 0.5], ["Tm", "9d", 0.5, 0, 0.5], ["S", "6c", 0, 0, 0.2488], ["S", "18h", 0.1656, 0.8344, 0.0842]], "relaxed_in": "r²SCAN", "starting_structure": "a calculated one from the Alexandria database"}, "values": {"electron_mass_mₑ": 0.5, "electron_masses_by_direction_mₑ": {"in the ab plane": 0.46, "along c": 0.59}, "electron_density_of_states_mass_mₑ": 1.1, "effective_density_of_conduction_states_at_300_K_per_cm3": 2.8e+19, "distance_to_the_next_conduction_band_eV": 0.0, "hole_mass_mₑ": 0.95, "hole_masses_by_direction_mₑ": {"in the ab plane": 2.1, "along c": 0.46}, "hole_density_of_states_mass_mₑ": 2.8, "effective_density_of_valence_states_at_300_K_per_cm3": 1.2e+20, "distance_to_the_next_valence_band_eV": 0.02}, "ground_state": {"method": "r²SCAN", "program": "our DFT code", "energy_above_hull_meV_per_atom": 0, "magnetic_order_without_4f_moments": "none"}, "notes_on_the_results": {"notes": ["Two bands meet at the conduction bottom, to within 5 meV."]}, "run_times": {"this_property": ["Our DFT code, r²SCAN single point with band energies, 3 runs (16 atoms, 3×3×3 k-mesh): from 8 s (bands at 5 k-points) to 16 s (bands at 31 k-points) on 4 vCPUs (Intel Xeon), summing to 33 s.", "Our DFT code, r²SCAN single point with band energies, 4 runs (16 atoms, 3×3×3 k-mesh): from 7 s (bands at 137 k-points) to 16 s (bands at 320 k-points) on 16 vCPUs, summing to 47 s.", "BoltzTraP2, band interpolation and Boltzmann transport (16 atoms, 6 bands, 260 irreducible k-points): 44 s on 4 vCPUs (AMD EPYC).", "Together these used 18 vCPU-minutes."]}}